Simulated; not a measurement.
{"material": "LaTe on Si(111)", "family": "metallic compounds on silicon and germanium", "design": {"semiconductor": "Si", "face": "(111)", "contact": "LaTe"}, "name": "LaTe on Si(111)", "semiconductor": "Si", "semiconductor_face": "(111)", "contact": "LaTe", "contact_structure": "relaxed from COD 4344351", "contact_space_group": "Fm-3m", "spin": "none, so any magnetic order is left out", "terminating_element": null, "segregated_element": null, "method": "Periodic cells of alternating semiconductor and contact, each with two interfaces and its own orientation of the contact, which takes the strain. The learned potential PET-MAD chose each cell's endings and arrangement. Our DFT code then relaxed all but the semiconductor's middle in r²SCAN (PAW, 480 eV). A barrier joins r²SCAN's Fermi level to the bulk's HSE06 band edges through the electrostatic potential in that middle, with spin–orbit coupling in the valence edge. It and the interface energy are means of the cell's two interfaces. The interface energy is against the bulk semiconductor and the strained contact, whose strain energy is the learned potential's, at the chemical potentials given, which are in the middle of any range that is left free, and against the pure element for any added atoms. That with no reservoir has each cell at the potentials that favour it least, of those that the two crystals allow. A relaxation has settled once its forces are under 0.12 eV/Å and the next step promises under 0.03 eV, or once they are under 0.35 eV/Å and two steps have gained under 0.03 eV.", "check_against_measurements": {"summary": "This method failed its comparison with measurements on such contacts. Against published barriers of 12 compound contacts on Si and Ge, half of them sputtered nitrides and most with one reading, it was 0.30 eV off (root mean square). The difference between two contacts was 0.36 eV off, which is worse than the 0.26 eV of predicting none, and had the right sign in only 7 of 18 pairs that differ by 0.2 eV or more. Three of the nitrides, including the worst miss, had an amorphous layer at the interface, which the calculation lacks, but it fails without them too. SiGe and interface energies are unchecked. So these values are this method's, and aren't known to be a real contact's.", "properties": {}}, "notes": ["every interface is clean and at 0 K; the search lets the outer 3 to 4 Å of each crystal mix, which for a reactive metal can take up most or all of the contact, as that may be only 11 Å thick", "the search is short and can miss the lowest arrangement, and the barriers have no image lowering or band bending", "the k-mesh is shifted to leave out the zone's centre, so states at a band's very edge aren't sampled; a negative barrier means that the Fermi level lies in the band, and its size is rough", "VASP supplied the band edges' small steps from the k-mesh to the true extrema, and the spin–orbit shift"], "electron_barrier_eV": 0.7, "hole_barrier_eV": 0.41, "hse06_band_gap_eV": 1.12, "interface_energy_J_per_m2": 0.51, "interface_energy_with_no_reservoir_J_per_m2": 0.65, "values_are": "means over the cells", "cells_without_a_result": 0, "barrier_standard_error_eV": 0.1, "barrier_standard_error_is": "from the 0.14 eV by which such a contact's cells usually scatter", "chemical_potentials_against_the_elements_eV": {"Si": 0.0, "La": -1.84, "Te": -1.84}, "cells": [{"contact_face": "(100)", "contact_strains_percent": [2.6, -1.3], "area_angstrom2": 64.1, "formula": "La15Si80Te15", "electron_barrier_eV": 0.63, "hole_barrier_eV": 0.49, "interface_energy_J_per_m2": 0.44, "k_mesh": [4, 4, 1], "largest_force_eV_per_angstrom": 0.042, "relaxation_settled": true, "thickest_mixed_layer_angstrom": 0.0, "contact_atoms": 30, "contact_atoms_over_3.6_angstrom_from_the_semiconductors": 24, "structure_from_the_learned_potential": {"lattice_angstrom": [[0.0, 6.662, 0.0], [-9.616, -3.331, 0.0], [4.445, 2.331, 42.132]], "species": ["Te", "Te", "Te", "La", "La", "La", "Si", "Si", "Si", "Si", "Si", "Si", "Si", "Si", "Si", "Si", "Si", "Si", "Si", "Si", "Si", "Si", "Si", "Si", "Si", "Si", "Si", "Si", "Si", "Si", "Si", "Si", "Si", "Si", "Si", "Si", "Si", "Si", "Si", "Si", "Si", "Si", "Si", "Si", "Si", "Si", "Si", "Si", "Si", "Si", "Si", "Si", "Si", "Si", "Si", "Si", "Si", "Si", "Si", "Si", "Si", "Si", "Si", "Si", "Si", "Si", "Si", "Si", "Si", "Si", "Si", "Si", "Si", "Si", "Si", "Si", "Si", "Si", "Si", "Si", "Si", "Si", "Si", "Si", "Si", "Si", "La", "La", "La", "Te", "Te", "Te", "La", "La", "La", "Te", "Te", "Te", "La", "La", "La", "Te", "Te", "Te", "La", "La", "La", "Te", "Te", "Te"], "cartesian_positions_angstrom": [[-5.066, 0.466, -14.738], [-8.359, 3.792, -14.737], [-1.905, 3.951, -14.709], [-8.246, 0.385, -13.868], [-5.182, 3.723, -13.867], [-1.906, 0.74, -13.691], [-7.62, 2.205, -11.48], [-5.824, -1.125, -11.48], [-0.02, 2.246, -11.471], [-3.806, 2.242, -11.47], [-1.918, 5.543, -11.364], [-9.565, 3.342, -10.649], [-3.882, 0.01, -10.644], [-5.744, 3.326, -10.59], [-7.697, -0.004, -10.587], [-1.914, 3.332, -10.578], [-9.604, 3.346, -8.276], [-3.845, 0.014, -8.273], [-5.752, 3.331, -8.236], [-7.699, 0.002, -8.235], [-1.917, 3.332, -8.231], [-1.917, 1.109, -7.468], [-7.684, -2.221, -7.464], [-5.766, 1.108, -7.463], [-0.0, 4.459, -7.464], [-3.836, 4.457, -7.464], [-7.693, -2.221, -5.104], [-3.846, 4.442, -5.104], [-5.77, 1.11, -5.104], [0.0, 4.442, -5.104], [-1.923, 1.11, -5.104], [-5.77, -1.11, -4.318], [-1.923, 5.552, -4.318], [-3.846, 2.221, -4.318], [-7.693, 2.221, -4.318], [0.0, 2.221, -4.318], [-5.77, -1.11, -1.963], [-1.923, 5.552, -1.963], [-3.846, 2.221, -1.963], [-7.693, 2.221, -1.963], [0.0, 2.221, -1.963], [-3.846, 0.0, -1.178], [0.0, 6.662, -1.178], [-1.923, 3.331, -1.178], [-5.77, 3.331, -1.178], [-7.693, 0.0, -1.178], [-3.846, 0.0, 1.178], [0.0, 6.662, 1.178], [-1.923, 3.331, 1.178], [-5.77, 3.331, 1.178], [-7.693, 0.0, 1.178], [-1.923, 1.11, 1.963], [-7.693, -2.221, 1.963], [0.0, 4.442, 1.963], [-3.846, 4.442, 1.963], [-5.77, 1.11, 1.963], [-1.923, 1.11, 4.318], [-7.693, -2.221, 4.318], [0.0, 4.442, 4.318], [-3.846, 4.442, 4.318], [-5.77, 1.11, 4.318], [0.0, 2.221, 5.104], [-5.77, -1.11, 5.104], [-7.693, 2.221, 5.104], [-1.923, 5.552, 5.104], [-3.846, 2.221, 5.104], [-5.77, -1.125, 7.463], [-1.934, 5.539, 7.463], [-7.701, 2.219, 7.462], [-9.625, -1.108, 7.462], [-3.855, 2.225, 7.467], [-3.853, 0.002, 8.225], [-0.016, -0.0, 8.23], [-7.69, -0.005, 8.231], [-5.785, 3.321, 8.273], [-1.928, 3.322, 8.272], [-3.861, 0.008, 10.571], [-0.029, 0.01, 10.583], [-7.692, 0.008, 10.583], [-5.828, 3.325, 10.645], [-1.895, 3.326, 10.645], [-3.862, 4.462, 11.354], [-5.757, 1.09, 11.464], [-1.968, 1.09, 11.463], [-7.774, -2.203, 11.478], [-9.565, 1.128, 11.477], [-3.872, 2.594, 13.662], [-7.148, -0.385, 13.861], [-0.595, 6.275, 13.858], [-3.868, -0.619, 14.703], [-7.026, 2.866, 14.732], [-0.713, 2.866, 14.731], [-3.869, -0.514, 17.851], [-0.67, 2.834, 17.88], [-7.069, 2.837, 17.883], [-0.659, 6.167, 17.729], [-7.078, -0.492, 17.716], [-3.869, 2.809, 17.779], [-3.868, 2.799, 21.085], [-0.665, 6.163, 21.062], [-7.08, -0.465, 21.046], [-0.665, 2.831, 21.067], [-7.075, 2.86, 21.079], [-3.87, -0.527, 21.056], [-3.871, -0.507, 24.247], [-0.654, 2.831, 24.246], [-7.072, 2.846, 24.276], [-0.663, 6.159, 24.403], [-7.069, -0.477, 24.364], [-3.86, 2.822, 24.42]]}, "structure_relaxed_in_r2scan": {"lattice_angstrom": [[0.0, 6.662, 0.0], [-9.616, -3.331, 0.0], [4.45, 2.28, 42.093]], "species": ["Te", "Te", "Te", "La", "La", "La", "Si", "Si", "Si", "Si", "Si", "Si", "Si", "Si", "Si", "Si", "Si", "Si", "Si", "Si", "Si", "Si", "Si", "Si", "Si", "Si", "Si", "Si", "Si", "Si", "Si", "Si", "Si", "Si", "Si", "Si", "Si", "Si", "Si", "Si", "Si", "Si", "Si", "Si", "Si", "Si", "Si", "Si", "Si", "Si", "Si", "Si", "Si", "Si", "Si", "Si", "Si", "Si", "Si", "Si", "Si", "Si", "Si", "Si", "Si", "Si", "Si", "Si", "Si", "Si", "Si", "Si", "Si", "Si", "Si", "Si", "Si", "Si", "Si", "Si", "Si", "Si", "Si", "Si", "Si", "Si", "La", "La", "La", "Te", "Te", "Te", "La", "La", "La", "Te", "Te", "Te", "La", "La", "La", "Te", "Te", "Te", "La", "La", "La", "Te", "Te", "Te"], "cartesian_positions_angstrom": [[-5.083, 0.494, -14.675], [-8.348, 3.82, -14.68], [-1.907, 4.002, -14.645], [-8.272, 0.416, -13.832], [-5.158, 3.758, -13.834], [-1.909, 0.77, -13.636], [-7.636, 2.205, -11.447], [-5.838, -1.124, -11.449], [-0.026, 2.238, -11.452], [-3.824, 2.237, -11.453], [-1.93, 5.532, -11.342], [-9.581, 3.334, -10.647], [-3.894, 0.001, -10.649], [-5.764, 3.324, -10.581], [-7.709, -0.007, -10.576], [-1.927, 3.324, -10.576], [-9.61, 3.339, -8.269], [-3.851, 0.008, -8.271], [-5.755, 3.329, -8.226], [-7.706, -0.003, -8.223], [-1.922, 3.333, -8.225], [-1.924, 1.106, -7.474], [-7.691, -2.228, -7.466], [-5.772, 1.104, -7.466], [-0.006, 4.453, -7.465], [-3.841, 4.453, -7.465], [-7.693, -2.221, -5.104], [-3.846, 4.442, -5.104], [-5.77, 1.11, -5.104], [0.0, 4.442, -5.104], [-1.923, 1.11, -5.104], [-5.77, -1.11, -4.318], [-1.923, 5.552, -4.318], [-3.846, 2.221, -4.318], [-7.693, 2.221, -4.318], [0.0, 2.221, -4.318], [-5.77, -1.11, -1.963], [-1.923, 5.552, -1.963], [-3.846, 2.221, -1.963], [-7.693, 2.221, -1.963], [0.0, 2.221, -1.963], [-3.846, 0.0, -1.178], [0.0, 6.662, -1.178], [-1.923, 3.331, -1.178], [-5.77, 3.331, -1.178], [-7.693, 0.0, -1.178], [-3.846, 0.0, 1.178], [0.0, 6.662, 1.178], [-1.923, 3.331, 1.178], [-5.77, 3.331, 1.178], [-7.693, 0.0, 1.178], [-1.923, 1.11, 1.963], [-7.693, -2.221, 1.963], [0.0, 4.442, 1.963], [-3.846, 4.442, 1.963], [-5.77, 1.11, 1.963], [-1.923, 1.11, 4.318], [-7.693, -2.221, 4.318], [0.0, 4.442, 4.318], [-3.846, 4.442, 4.318], [-5.77, 1.11, 4.318], [0.0, 2.221, 5.104], [-5.77, -1.11, 5.104], [-7.693, 2.221, 5.104], [-1.923, 5.552, 5.104], [-3.846, 2.221, 5.104], [-5.766, -1.121, 7.464], [-1.931, 5.542, 7.465], [-7.697, 2.229, 7.465], [-9.616, -1.103, 7.466], [-3.848, 2.227, 7.474], [-3.85, 0.0, 8.225], [-0.017, 0.004, 8.226], [-7.682, 0.004, 8.223], [-5.779, 3.325, 8.269], [-1.92, 3.326, 8.272], [-3.847, 0.015, 10.576], [-0.009, 0.012, 10.581], [-7.682, 0.012, 10.576], [-5.809, 3.334, 10.647], [-1.88, 3.336, 10.649], [-3.845, 4.469, 11.341], [-5.749, 1.098, 11.453], [-1.948, 1.099, 11.454], [-7.754, -2.2, 11.45], [-9.552, 1.129, 11.453], [-3.867, 2.568, 13.628], [-7.122, -0.407, 13.836], [-0.615, 6.245, 13.839], [-3.868, -0.659, 14.655], [-7.04, 2.853, 14.692], [-0.695, 2.85, 14.688], [-3.863, -0.538, 17.829], [-0.667, 2.826, 17.868], [-7.072, 2.829, 17.87], [-0.66, 6.158, 17.69], [-7.073, -0.501, 17.693], [-3.87, 2.791, 17.724], [-3.857, 2.855, 21.061], [-0.662, 6.156, 21.059], [-7.084, -0.532, 21.059], [-0.662, 2.825, 21.055], [-7.068, 2.802, 21.072], [-3.872, -0.478, 21.036], [-3.869, -0.513, 24.238], [-0.657, 2.822, 24.242], [-7.078, 2.86, 24.279], [-0.665, 6.151, 24.424], [-7.071, -0.471, 24.398], [-3.867, 2.817, 24.423]]}}, {"contact_face": "(111)", "contact_strains_percent": [-3.3, -3.3], "area_angstrom2": 51.3, "formula": "La10Si64Te9", "electron_barrier_eV": 0.78, "hole_barrier_eV": 0.34, "interface_energy_J_per_m2": 0.58, "k_mesh": [4, 4, 1], "largest_force_eV_per_angstrom": 0.076, "relaxation_settled": true, "thickest_mixed_layer_angstrom": 0.0, "contact_atoms": 19, "contact_atoms_over_3.6_angstrom_from_the_semiconductors": 15, "structure_from_the_learned_potential": {"lattice_angstrom": [[7.693, 0.0, 0.0], [-3.846, 6.662, 0.0], [-1.949, -3.333, 38.879]], "species": ["Te", "Te", "Te", "La", "La", "Si", "Si", "Si", "Si", "Si", "Si", "Si", "Si", "Si", "Si", "Si", "Si", "Si", "Si", "Si", "Si", "Si", "Si", "Si", "Si", "Si", "Si", "Si", "Si", "Si", "Si", "Si", "Si", "Si", "Si", "Si", "Si", "Si", "Si", "Si", "Si", "Si", "Si", "Si", "Si", "Si", "Si", "Si", "Si", "Si", "Si", "Si", "Si", "Si", "Si", "Si", "Si", "Si", "Si", "Si", "Si", "Si", "Si", "Si", "Si", "Si", "Si", "Si", "Si", "La", "La", "Te", "Te", "Te", "La", "La", "La", "Te", "Te", "Te", "La", "La", "La"], "cartesian_positions_angstrom": [[3.22, 5.612, -15.56], [3.252, 1.106, -15.561], [-0.669, 3.33, -15.557], [1.935, 3.349, -13.685], [5.783, 1.128, -13.367], [-1.918, 5.552, -11.586], [1.921, 5.517, -11.426], [0.058, 2.245, -11.424], [3.818, 2.254, -11.421], [-3.796, 6.638, -10.65], [-0.046, 6.645, -10.648], [-1.907, 3.387, -10.648], [1.937, 3.342, -10.486], [3.841, 6.672, -8.277], [0.015, 6.672, -8.276], [5.777, 3.32, -8.276], [1.93, 3.336, -8.16], [5.774, 1.111, -7.469], [1.928, 1.091, -7.465], [3.874, 4.456, -7.465], [-0.014, 4.457, -7.464], [1.923, 1.11, -5.104], [0.0, 4.442, -5.104], [5.77, 1.11, -5.104], [3.846, 4.442, -5.104], [3.846, 2.221, -4.318], [1.923, 5.552, -4.318], [0.0, 2.221, -4.318], [-1.923, 5.552, -4.318], [3.846, 2.221, -1.963], [1.923, 5.552, -1.963], [0.0, 2.221, -1.963], [-1.923, 5.552, -1.963], [-1.923, 3.331, -1.178], [-3.846, 6.662, -1.178], [1.923, 3.331, -1.178], [0.0, 6.662, -1.178], [-1.923, 3.331, 1.178], [-3.846, 6.662, 1.178], [1.923, 3.331, 1.178], [0.0, 6.662, 1.178], [0.0, 4.442, 1.963], [1.923, 1.11, 1.963], [3.846, 4.442, 1.963], [5.77, 1.11, 1.963], [0.0, 4.442, 4.318], [1.923, 1.11, 4.318], [3.846, 4.442, 4.318], [5.77, 1.11, 4.318], [1.923, 5.552, 5.104], [3.846, 2.221, 5.104], [-1.923, 5.552, 5.104], [0.0, 2.221, 5.104], [-1.91, 5.536, 7.463], [-0.005, 2.243, 7.463], [1.897, 5.538, 7.464], [3.84, 2.217, 7.469], [-3.853, 6.661, 8.158], [5.752, 3.321, 8.275], [1.929, 3.323, 8.277], [3.838, 0.008, 8.277], [7.681, 0.0, 10.484], [-1.89, 3.35, 10.646], [1.867, 3.363, 10.649], [-0.021, 6.604, 10.651], [1.867, 1.094, 11.42], [5.791, 1.075, 11.419], [3.841, 4.488, 11.419], [-0.018, 4.435, 11.591], [3.835, 2.224, 13.363], [7.68, 0.005, 13.681], [2.552, 4.404, 15.562], [6.36, 2.246, 15.564], [2.584, 0.032, 15.567], [1.239, 2.243, 17.519], [-2.555, 4.468, 17.517], [5.114, -0.023, 17.518], [-0.014, 0.011, 19.439], [3.833, 2.232, 19.414], [-0.015, 4.452, 19.469], [2.575, 4.445, 21.36], [2.544, 0.043, 21.359], [-1.32, 2.217, 21.361]]}, "structure_relaxed_in_r2scan": {"lattice_angstrom": [[7.693, 0.0, 0.0], [-3.846, 6.662, 0.0], [-1.947, -3.337, 38.95]], "species": ["Te", "Te", "Te", "La", "La", "Si", "Si", "Si", "Si", "Si", "Si", "Si", "Si", "Si", "Si", "Si", "Si", "Si", "Si", "Si", "Si", "Si", "Si", "Si", "Si", "Si", "Si", "Si", "Si", "Si", "Si", "Si", "Si", "Si", "Si", "Si", "Si", "Si", "Si", "Si", "Si", "Si", "Si", "Si", "Si", "Si", "Si", "Si", "Si", "Si", "Si", "Si", "Si", "Si", "Si", "Si", "Si", "Si", "Si", "Si", "Si", "Si", "Si", "Si", "Si", "Si", "Si", "Si", "Si", "La", "La", "Te", "Te", "Te", "La", "La", "La", "Te", "Te", "Te", "La", "La", "La"], "cartesian_positions_angstrom": [[3.224, 5.588, -15.563], [3.246, 1.104, -15.567], [-0.665, 3.339, -15.565], [1.926, 3.327, -13.593], [5.778, 1.105, -13.303], [-1.902, 5.556, -11.724], [1.939, 5.528, -11.386], [0.035, 2.232, -11.391], [3.831, 2.24, -11.383], [-3.75, 6.618, -10.646], [-0.064, 6.622, -10.644], [-1.911, 3.425, -10.649], [1.932, 3.336, -10.486], [3.844, 6.668, -8.279], [0.017, 6.668, -8.278], [5.775, 3.321, -8.281], [1.926, 3.334, -8.153], [5.774, 1.113, -7.467], [1.928, 1.087, -7.464], [3.873, 4.455, -7.465], [-0.021, 4.457, -7.463], [1.923, 1.11, -5.104], [0.0, 4.442, -5.104], [5.77, 1.11, -5.104], [3.846, 4.442, -5.104], [3.846, 2.221, -4.318], [1.923, 5.552, -4.318], [0.0, 2.221, -4.318], [-1.923, 5.552, -4.318], [3.846, 2.221, -1.963], [1.923, 5.552, -1.963], [0.0, 2.221, -1.963], [-1.923, 5.552, -1.963], [-1.923, 3.331, -1.178], [-3.846, 6.662, -1.178], [1.923, 3.331, -1.178], [0.0, 6.662, -1.178], [-1.923, 3.331, 1.178], [-3.846, 6.662, 1.178], [1.923, 3.331, 1.178], [0.0, 6.662, 1.178], [0.0, 4.442, 1.963], [1.923, 1.11, 1.963], [3.846, 4.442, 1.963], [5.77, 1.11, 1.963], [0.0, 4.442, 4.318], [1.923, 1.11, 4.318], [3.846, 4.442, 4.318], [5.77, 1.11, 4.318], [1.923, 5.552, 5.104], [3.846, 2.221, 5.104], [-1.923, 5.552, 5.104], [0.0, 2.221, 5.104], [-1.904, 5.538, 7.462], [-0.005, 2.247, 7.463], [1.896, 5.54, 7.463], [3.842, 2.218, 7.467], [-3.85, 6.662, 8.149], [5.752, 3.326, 8.275], [1.926, 3.328, 8.275], [3.84, 0.01, 8.278], [7.683, 0.003, 10.48], [-1.86, 3.376, 10.64], [1.828, 3.382, 10.642], [-0.014, 6.569, 10.645], [1.888, 1.104, 11.381], [5.78, 1.094, 11.374], [3.831, 4.474, 11.379], [-0.022, 4.44, 11.721], [3.833, 2.234, 13.294], [7.688, 0.016, 13.582], [2.543, 4.421, 15.549], [6.369, 2.244, 15.55], [2.586, 0.007, 15.552], [1.272, 2.252, 17.521], [-2.559, 4.457, 17.526], [5.117, 0.012, 17.531], [-0.013, 0.006, 19.464], [3.83, 2.23, 19.452], [-0.011, 4.445, 19.477], [2.547, 4.422, 21.409], [2.55, -0.0, 21.399], [-1.314, 2.216, 21.404]]}}], "notes_on_the_results": {"notes": ["the search could add or remove atoms at the chemical potentials given, as if from a reservoir, and the interface energy includes what that gained; had the two crystals been their only source, with pure elements left over, the same cells would give 0.65 J/m², or less if those elements reacted in turn"]}, "run_times": ["structure search with the learned potential PET-MAD, 2 runs (83 to 110 atoms): 379 to 482 s each on 16 vCPUs (AMD EPYC).", "r²SCAN relaxation in our DFT code, 2 runs (83 to 110 atoms): 51 to 59 s each on 16 vCPUs (AMD EPYC).", "r²SCAN single point in our DFT code (110 atoms): 247 s on 16 vCPUs (AMD EPYC).", "r²SCAN single point in our DFT code (83 atoms): 103 s on 16 vCPUs (Intel Xeon)."]}